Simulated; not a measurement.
{"formula": "CdCl2", "space_group": "R-3m", "property": "a U for most anions' p and metals' d shells, and the gap", "method": {"name": "ACBN0, starting from the crystal as relaxed in r²SCAN+rVV10", "program": "Octopus 16.4; Quantum ESPRESSO 7.5", "run_in": "PBEsol+U by ACBN0", "as_run": ["Octopus calculated a U, less its J, for each shell below, from its own orbitals and occupations by ACBN0, self-consistently in PBEsol, without spin or spin–orbit coupling and with no atom moved."], "by_quantity": ["band gap: PBEsol with ACBN0's U's"], "in_general": "ACBN0 gives most anions' p shells and most metals' filled or filling d shells a U, from their Hartree–Fock energy, self-consistently in PBEsol without spin–orbit coupling. Its orbitals aren't orthogonalised, which can change gaps by 1 eV. A magnet starts from its ground state's order, and its orbitals' states aren't searched. On 67 crystals, four magnetic, our tests missed measured gaps by 0.5 eV on average, and by up to 2.4. Octopus calculates the U's and the bands, and Quantum ESPRESSO checks the gap with the same U's. Our own scripts read the gaps from them."}, "notes": ["Octopus calculated a U, less its J, for each shell below, from its own orbitals and occupations by ACBN0, self-consistently in PBEsol, without spin or spin–orbit coupling and with no atom moved.", "Hubbard U: Cd 4d 10.51 and Cl 3p 6.17 eV. No other shell gets one. A state counts towards a U by its share on that shell, so the U is smaller, often by half, where the shell's band mixes with another.", "The band edges were sought on the k-mesh, and at the ground state's own edges and nearest valleys."], "structure": {"cell": {"a": 3.833, "c": 17.451}, "sites": [["Cd", "3a", 0, 0, 0], ["Cl", "6c", 0, 0, 0.2511]], "relaxed_in": "r²SCAN+rVV10", "starting_structure": "a measured one from the Crystallography Open Database"}, "values": {"band_gap_by_ACBN0_in_eV": 5.33, "mean_U_of_the_most_electronegative_anion's_p_shell_by_ACBN0_in_eV": 6.2}, "notes_on_the_results": {"notes": ["Band gap: those U's give 5.33 eV (Quantum ESPRESSO, which checks it, gives 5.37 eV). It is indirect, and the least direct one is 5.48 eV. In plain PBEsol, on the same structure, the gap is 3.36 eV."]}, "run_times": {"this_calculation": ["Octopus, PBEsol ACBN0 self-consistent DFT+U ground state with a second run without U (3 atoms, 4×4×4 k-mesh, 24×38×24 real-space grid): 2.6 min on 16 vCPUs (AMD EPYC)."]}}